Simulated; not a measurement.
{"formula": "RbCoNpS3", "space_group": "P2_1/m", "property": "Bader charges", "method": {"name": "r²SCAN+rVV10, with Bader's analysis of the density", "program": "our DFT code", "known_error": "In our tests on over 100 crystals, our DFT code's and VASP's mean charges of an element differed by 0.01 e in the median, and by about 0.3 e at most, in perchlorates, where our DFT code's match a calculation with all the electrons."}, "notes": ["Sites are numbered by element in the order of the structure's list, and are given only where an element's atoms differ by 0.05 e or more.", "A Bader charge is not an oxidation state: in a salt it's usually smaller, and in an alloy it also counts how the atoms share the space.", "Our own script averages the atoms' charges, and gives any maximum of the density on a bond between two like atoms of a non-metal or metalloid to those atoms.", "The values leave out spin–orbit coupling.", "The remaining notes are on the crystal's structure and ground state.", "A partly filled 5f shell has several states in r²SCAN, and a calculation can end in one that is up to 0.1 eV per atom above the lowest, with another gap and another ranking of the magnetic orders.", "The ground state's moments on neptunium are the spins alone, without the orbital moments that spin–orbit coupling brings. The real moments on neptunium, and their order, may be quite different, or they may vanish.", "r²SCAN puts the filled 5f levels of neptunium too high and the empty ones too low, so the real gap may be much wider than r²SCAN's.", "r²SCAN+rVV10 can choose the wrong magnetic order, or give one to a crystal that really has none."], "caution": "The crystal's structure or ground state is in some doubt; see the notes after the results.", "structure": {"cell": {"a": 9.014, "b": 3.956, "c": 9.221, "beta": 109}, "sites": [["Rb", "2e", 0.2057, 0.25, 0.2414], ["Co", "2e", 0.0765, 0.25, 0.5992], ["Np", "2e", 0.6789, 0.25, 0.1588], ["S", "2e", 0.1205, 0.25, 0.8581], ["S", "2e", 0.5365, 0.25, 0.8448], ["S", "2e", 0.8142, 0.25, 0.4653]], "relaxed_in": "r²SCAN+rVV10", "starting_structure": "a calculated one from the Alexandria database"}, "values": {"mean_charges_e": {"Rb": 0.83, "Co": 0.66, "Np": 1.94, "S": -1.14}, "charges_of_unlike_sites_e": {"S1": -1.16, "S2": -1.21, "S3": -1.06}, "mean_basin_volumes_Å3": {"Rb": 27.1, "Co": 12.8, "Np": 19.4, "S": 30.1}}, "ground_state": {"method": "r²SCAN+rVV10", "program": "our DFT code", "energy_above_hull_meV_per_atom": 18, "magnetic_order": "antiferromagnetic"}, "notes_on_the_results": {"notes": ["The basins leave out 4% of the cell, where the density is under 0.001 electrons per bohr³.", "The remaining notes are on the crystal's structure and ground state.", "In its magnetic order, a distortion shifts atoms by up to 0.02 Å, which is averaged out in the structure that is given."]}, "run_times": {"this_property": ["Our DFT code, r²SCAN+rVV10 single point with Bader charges (24 atoms, 200 k-points, spin-polarised): 11 min on 16 vCPUs (Intel Xeon)."]}}